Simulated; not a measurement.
{"formula": "Ag5CoF8", "space_group": "I-4", "property": "relaxed structure and formation energy", "method": {"name": "r²SCAN+U (U = 2.3 eV on Co)", "program": "dft", "known_error": "On oxides and halides with a U in our tests, it missed measured formation enthalpies by 0.03 eV per atom and volumes by 1% on average. Its competing phases and elements may have used any of our builds. Put on one zero, their energies agreed within 0.13 meV per atom in nine of ten, but about one magnetic run in fifty ended in another state."}, "notes": ["A learned potential took the relaxation's first steps, and DFT finished it. No distortion of lower symmetry was looked for, except any that an order of spins or orbitals brings, so the crystal may be unstable against one.", "The hull is built from a list of measured and predicted phases of these elements, in the same method. Most of those were relaxed by a learned potential and then loosely by DFT, which in a few left the potential's cell as it was.", "The energies of the metals with a U, and of O₂, F₂ and Cl₂, each have a shift that is fitted to measured formation enthalpies.", "In our tests on fluorides of Cr and Co, the method favoured the metal's higher valence by about 0.2 eV per metal atom, which bears on the energy above the hull.", "A label such as Ag1 counts that element's sites, in the structure's order.", "The formation energy is relative to fcc Ag, Co's fitted energy and F₂'s fitted energy.", "Our list of phases has no other structure of this formula, so none was compared.", "r²SCAN+U can choose the wrong magnetic order, or give one to a crystal that really has none."], "caution": "Some of these results are doubtful; see the notes after them.", "structure": {"cell": {"a": 6.798, "c": 7.908}, "sites": [["Ag", "2a", 0, 0, 0], ["Ag", "8g", 0.0795, 0.2555, 0.6388], ["Co", "2c", 0, 0.5, 0.25], ["F", "8g", 0.0562, 0.2203, 0.3138], ["F", "8g", 0.0568, 0.3055, 0.9787]], "relaxed_in": "r²SCAN+U (U = 2.3 eV on Co)", "before_relaxation": {"source": "a calculated one from the Alexandria database", "space_group": "I-4", "cell": {"a": 7.989, "c": 7.192}, "sites": [["Ag", "2a", 0, 0, 0], ["Ag", "8g", 0.2011, 0.2672, 0.6232], ["Co", "2c", 0, 0.5, 0.25], ["F", "8g", 0.0238, 0.2716, 0.3427], ["F", "8g", 0.0619, 0.2765, 0.9069]]}}, "values": {"formation_energy_eV_per_atom": -1.433, "energy_above_hull_meV_per_atom": 40, "band_gap_eV": 0.58, "gap_is_direct": false, "least_direct_gap_eV": 0.65, "density_g_per_cm3": 6.82, "volume_Å3_per_atom": 13.05, "magnetic_order": "ferromagnetic", "kind_of_order_is_decided_in_this_method": true, "net_moment_μB_per_formula_unit": 4.0, "dimensions_of_bonding": 3, "is_polar": false, "nearest_neighbours_Å": {"Co–F": 2.0, "Ag–F": 2.12}, "neighbours": {"Ag1": "4 F at 2.12 Å [AgF₄ square]", "Ag2": "8 F at 2.36 to 2.84 Å and 2 Ag at 3.03 Å", "Co": "8 F (4 at 2.00 and 4 at 2.55 Å)", "F1": "1 Co at 2.00 Å and 5 Ag at 2.36 to 2.92 Å", "F2": "5 Ag (1 at 2.12 and 4 at 2.38 to 2.81 Å) and 1 Co at 2.55 Å"}, "shortest_distances_of_other_pairs_Å": {"Ag–Co": 3.46}, "lowest_mixture_of_other_formulas": [{"formula": "Ag3CoF6", "space_group": "P2_1/c", "share_of_atoms": 0.714, "formation_energy_eV_per_atom": -1.594, "structure_is_from": "Alexandria"}, {"formula": "AgF", "space_group": "P6_3/mmc", "share_of_atoms": 0.286, "formation_energy_eV_per_atom": -1.169, "structure_is_from": "our own calculations"}], "energy_above_that_mixture_meV_per_atom": 40}, "notes_on_the_results": {"notes": ["The crystal's relaxation moved far from the starting structure.", "Through its 4 F, Ag1 shares edges with 4 Ag, and corners with 8 Ag (Ag–F–Ag 88 to 151°) and 4 Co. Through its 8 F, Ag2 shares faces with 4 Ag and 2 Co, edges with 5 Ag, and corners with 6 Ag and 2 Co. Through its 8 F, Co shares faces with 8 Ag, and corners with 12 Ag.", "The AgF in the mixture lies 20 meV per atom below a measured form, which is in space group Fm-3m (COD 9008598).", "Occupations of the d shells' natural orbitals, out of 1 for each spin, with U = 2.3 eV on Co: Co, majority 1.00 × 3, 0.99 × 2 and minority 1.00, 0.97, 0.10, 0.04 × 2.", "The electrons with a U may settle in several states, and this is the lowest that a search found in this cell.", "The band gap runs from the top of the valence bands at Γ in the majority spin to the bottom of the conduction bands at the zone-boundary point k = (0.5, 0, 0.5) in the other. The least direct gap within one spin lies at a point near k = (0.04, 0, 0.63). Here k is in the reciprocal axes of the conventional cell.", "The crystal has moments on Ag, which has no U, and in our tests on such compounds the gap in r²SCAN+U was typically a third of HSE06's."]}, "run_times": {"relaxation_and_ground_state": ["The learned potential PET-OMat, first guess at the structure, which DFT may not use (14 atoms): 8 s on 4 vCPUs (AMD EPYC).", "r²SCAN+U single point, 11 runs (14 atoms): from 11 s (3×3×3 k-mesh, spin-polarised, light settings) to 39 s (192 k-points, spin-polarised) on 4 vCPUs (AMD EPYC), summing to 3.9 min.", "r²SCAN+U single point, 15 runs (spin-polarised): from 12 s (14 atoms, 6×6×6 k-mesh, light settings) to 99 s (56 atoms, 64 k-points) on 16 vCPUs (AMD EPYC), summing to 14 min.", "r²SCAN+U search for the lowest filling of the orbitals, 2 runs (14 atoms, spin-polarised, light settings): 19 s (16 k-points) and 71 s (3×3×3 k-mesh) on 4 vCPUs (AMD EPYC).", "r²SCAN+U relaxation, 2 runs (14 atoms, spin-polarised): 14 s (108 k-points, 2 steps) and 58 s (192 k-points, 14 steps) on 16 vCPUs (AMD EPYC).", "r²SCAN+U single point with band energies, 2 runs (14 atoms, 256 k-points, spin-polarised): 23 s (bands at 31 k-points) and 29 s (bands at 129 k-points) on 16 vCPUs (AMD EPYC).", "Together these used 4.8 vCPU-hours."]}}